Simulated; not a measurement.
{"material": "amorphous ZrO₂", "defect": "Zr vacancy", "method": "These results are calculated by density functional theory, in the hybrid HSE06 unless a key names another functional. The film is modelled by 6 periodic cells, with no surface, which were chosen from 12 for a low energy and a wide gap. First the learned potential PET-MAD-S 1.6 quenched them from the melt at about 70 K/ps, with springs to keep hot anions from pairing. r²SCAN then aged each by keeping whichever of over 100 local disturbances lowered it, and r²SCAN+rVV10 relaxed it to zero stress. Plain r²SCAN then relaxed its atoms once more. Each site is a random Zr atom of a cell. The film only relaxes about the defect, and isn't melted or annealed with it. The search can move the defect by a bond or more, and to another place at each charge. Our plane-wave PAW DFT code relaxed each charge at fixed volume and spin, first in r²SCAN (500 eV) from distorted starts and from the neighbouring charges' structures, and then in HSE06 (450 eV) from the best of those, at Γ. Spin–orbit coupling and zero-point motion are left out. Charged cells have Kumagai and Oba's correction, and vertical levels that of Gake et al., both in our own code, with the film's dielectric constants from perturbation theory in r²SCAN, at Γ in one to three of its cells.", "known_error": "In our tests, mostly on vacancies, H and main-group guests in oxides and nitrides, a site's thermodynamic level in HSE06 moved by 0.05 eV in VASP at the same structures (root mean square), by 0.2 in a cell four times as large, and by 0.2 with 60% more starts, which moved a mean of six sites by 0.1. Most hardly moved, and a few by 1 eV or more. Those starts moved HSE06's vertical levels by 0.4 eV, and formation energies in both HSE06 and r²SCAN by 0.2, apart from two sites in Si₃N₄. Where we compared them, HSE06's gaps of such cells lay from about 1.5 eV under measured ones (SiO₂ and AlN) to about 1 over (Nb₂O₅), so whether a level near an edge is in a real film's gap isn't settled.", "check_against_measurements": "In HSE06, eleven vertical levels in amorphous oxides were 0.9 eV from measured absorption, photoemission and detrapping energies (root mean square), which misses our bar of 0.6, though an absorption also has the attraction that these leave out. The error in a change was 1.2 eV, against 2.1 for predicting none. HSE06's thermodynamic levels in two silicate glasses failed against redox potentials in melts: under 80% of pairs were in order, and changes were worse than predicting none. A melt compensates each charge and these cells don't, and the errors follow the defect's charge, by about 1 eV for each unit.", "definitions": "A level is the Fermi level at which two relaxed charges are equal in energy, whatever barrier lies between them. A vertical level keeps the atoms of its first charge, and has no attraction between electron and hole. Each method's edges are its own highest filled and lowest empty levels of the same cell with nothing added. They can be tail states, and they and the film's own traps can lie on the miscoordinated atoms that a fast quench leaves. U is the level at which a charge gains an electron less that at which it loses one. It is given only at sites where every carrier is on or beside the defect, so its mean needn't be the difference of the mean levels. A carrier counts as spread if under about half of it lies in a sphere of 15 atoms' volume. So small a cell can't hold a shallow, hydrogen-like state. A state with no unpaired electron is spin-restricted. Each method has its own state of each charge, which is the lowest that it found, except that one with a spread carrier has to be 0.7 eV lower to count, and one with a carrier trapped elsewhere 0.5 eV. Charges that weren't tried can be lower, as the film itself can trap further carriers. A bond is any contact within 0.45 Å of the covalent radii's sum that no third atom bridges at over 80°. Formation energies have the Fermi level at the method's own valence edge, and exchange atoms with ω-Zr. They leave out what the glass itself gained, where undoing the defect shows a gain. An atom's spin or share is that in its Voronoi cell.", "charges_tried": ["−2", "−3", "−4"], "site": "6 of 6", "place_angstrom": [8.01, 3.36, 1.32], "bonds_of_the_Zr_that_was_there_in_r2scan": "O at 1.96, O at 2.11, O at 2.12, O at 2.18, O at 2.23, O at 2.43, O at 2.52 Å", "the_host_cells_atoms_by_number_of_bonds_in_r2scan": {"O": {"2": 3, "3": 46, "4": 23}, "Zr": {"5": 1, "6": 15, "7": 19, "8": 1}}, "structure_before_relaxing_made_from_the_r2scan_host": {"lattice_angstrom": [[10.994, 0.081, 0.074], [0.081, 10.905, 0.126], [0.074, 0.126, 11.398]], "positions_angstrom": {"O1": [4.86, 6.27, 2.72], "O2": [1.33, 9.78, 9.16], "O3": [1.56, 4.63, 2.19], "O4": [8.63, 9.08, 5.44], "O5": [1.15, 8.59, 0.86], "O6": [3.17, 3.55, 7.18], "O7": [1.29, 1.63, 1.76], "O8": [3.25, 0.79, 4.55], "O9": [8.78, 1.88, 11.35], "O10": [1.94, 6.89, 8.3], "O11": [4.23, 0.2, 7.14], "O12": [4.74, 4.0, 4.58], "O13": [1.36, 8.25, 5.72], "O14": [10.68, 7.02, 3.38], "O15": [9.12, 9.49, 0.29], "O16": [6.85, 5.17, 5.95], "O17": [9.93, 2.84, 2.06], "O18": [4.96, 5.86, 8.53], "O19": [7.55, 9.6, 9.31], "O20": [2.74, 5.62, 5.71], "O21": [7.05, 10.8, 6.62], "O22": [7.15, 7.21, 10.56], "O23": [6.08, 8.7, 4.34], "O24": [2.41, 1.27, 8.63], "O25": [8.53, 10.79, 3.04], "O26": [8.61, 3.41, 7.22], "O27": [5.68, 0.13, 3.44], "O28": [7.58, 5.42, 1.07], "O29": [0.25, 1.06, 4.26], "O30": [7.29, 3.99, 10.38], "O31": [9.87, 10.48, 9.27], "O32": [3.7, 9.11, 5.3], "O33": [3.99, 8.4, 8.26], "O34": [10.1, 6.32, 1.08], "O35": [4.88, 6.81, 5.82], "O36": [9.74, 4.17, 11.08], "O37": [2.22, 6.03, 0.09], "O38": [5.79, 3.35, 7.77], "O39": [5.4, 1.76, 5.48], "O40": [8.26, 4.4, 3.23], "O41": [3.13, 10.69, 11.05], "O42": [10.56, 3.95, 4.82], "O43": [4.65, 7.76, 10.76], "O44": [3.84, 3.52, 2.21], "O45": [0.65, 4.57, 8.17], "O46": [1.56, 3.14, 10.99], "O47": [7.77, 1.54, 8.84], "O48": [0.28, 0.12, 0.01], "O49": [0.97, 2.34, 6.91], "O50": [8.19, 2.13, 5.07], "O51": [9.76, 0.25, 6.69], "O52": [10.43, 7.45, 10.1], "O53": [6.68, 10.76, 0.66], "O54": [9.17, 5.47, 8.89], "O55": [4.88, 5.27, 11.4], "O56": [10.93, 6.08, 6.26], "O57": [7.51, 7.74, 2.2], "O58": [3.2, 4.48, 9.71], "O59": [2.13, 3.36, 4.54], "O60": [9.99, 8.19, 7.39], "O61": [2.49, 6.91, 3.2], "O62": [8.65, 6.5, 4.8], "O63": [4.62, 2.54, 10.69], "O64": [10.85, 9.64, 4.29], "O65": [10.77, 2.22, 9.39], "O66": [2.59, 9.57, 2.97], "O67": [6.43, 2.47, 2.07], "O68": [5.2, 10.3, 9.78], "O69": [3.85, 0.82, 1.68], "O70": [1.78, 10.8, 6.7], "O71": [5.13, 8.7, 1.71], "O72": [6.96, 8.06, 7.41], "Zr73": [1.81, 3.17, 8.94], "Zr74": [4.86, 4.76, 6.45], "Zr75": [8.81, 6.31, 2.68], "Zr76": [0.59, 2.77, 3.28], "Zr77": [10.78, 2.15, 0.3], "Zr78": [8.27, 11.0, 10.63], "Zr79": [2.06, 10.68, 1.35], "Zr80": [8.59, 9.63, 7.56], "Zr81": [4.85, 0.69, 11.36], "Zr82": [5.99, 8.37, 9.26], "Zr83": [1.09, 4.3, 6.12], "Zr84": [8.92, 3.3, 9.26], "Zr85": [1.01, 6.73, 1.73], "Zr86": [5.31, 10.55, 5.5], "Zr87": [2.97, 1.64, 6.38], "Zr88": [1.74, 10.13, 4.79], "Zr89": [10.83, 6.56, 8.28], "Zr90": [9.38, 0.24, 4.6], "Zr91": [4.16, 8.17, 3.35], "Zr92": [8.58, 4.17, 5.24], "Zr93": [4.9, 2.08, 3.3], "Zr94": [6.91, 7.29, 5.61], "Zr95": [7.09, 1.93, 6.89], "Zr96": [8.93, 6.11, 10.81], "Zr97": [6.99, 9.75, 2.47], "Zr98": [0.28, 0.51, 7.99], "Zr99": [10.95, 9.33, 10.79], "Zr100": [10.35, 7.87, 5.25], "Zr101": [3.33, 10.3, 8.94], "Zr102": [2.94, 4.11, 0.49], "Zr103": [3.01, 7.53, 6.56], "Zr104": [3.26, 4.99, 3.58], "Zr105": [5.44, 4.09, 9.67], "Zr106": [3.37, 6.56, 9.74], "Zr107": [5.81, 6.78, 0.9]}}, "gap_in_hse06_ev": 5.24, "gap_in_r2scan_ev": 4.07, "levels": [{"charges": "−2/−3", "above_valence_edge_in_hse06_ev": 2.39, "below_conduction_edge_in_hse06_ev": 2.85, "above_valence_edge_in_r2scan_ev": 1.51}, {"charges": "−3/−4", "above_valence_edge_in_hse06_ev": 2.04, "below_conduction_edge_in_hse06_ev": 3.2, "above_valence_edge_in_r2scan_ev": 1.32}, {"charges": "−2/−4", "above_valence_edge_in_hse06_ev": 2.22, "below_conduction_edge_in_hse06_ev": 3.02, "above_valence_edge_in_r2scan_ev": 1.41}], "vertical_levels": [{"from_charge": "−3", "to_charge": "−2", "above_valence_edge_in_hse06_ev": 0.3, "below_conduction_edge_in_hse06_ev": 4.94}, {"from_charge": "−3", "to_charge": "−4", "above_valence_edge_in_hse06_ev": 3.93, "below_conduction_edge_in_hse06_ev": 1.31}, {"from_charge": "−4", "to_charge": "−3", "above_valence_edge_in_hse06_ev": 0.52, "below_conduction_edge_in_hse06_ev": 4.72}], "u_by_charge_in_hse06_ev": {"−3": -0.35}, "states_in_hse06": [{"charge": "−2", "unpaired_electrons": 0, "carriers": "on or beside the defect", "lowest_of_the_charges_tried_at_fermi_levels": "below 2.22 eV", "formation_energy_in_r2scan_ev": 16.0, "correction_included_in_hse06_ev": 0.97, "new_bonds_between_anions": ["O27–O67 at 1.44 Å"], "other_minima": [{"uncorrected_energy_over_this_in_hse06_ev": 0.24, "unpaired_electrons": 0}, {"uncorrected_energy_over_this_in_hse06_ev": 1.02, "unpaired_electrons": 2}], "unpaired_electrons_tried_in_either_method": [0, 2], "starts": {"HSE06": 3, "r²SCAN": 23}, "largest_force_ev_per_angstrom": 0.02, "relaxed_positions_of_atoms_that_moved_over_0.15_angstrom": {"O9": [8.93, 1.94, 10.99], "O11": [4.24, 0.01, 7.17], "O15": [8.85, 9.58, 0.41], "O17": [10.17, 3.25, 2.04], "O27": [5.84, 0.25, 3.4], "O30": [7.39, 4.29, 10.07], "O36": [10.04, 4.22, 10.78], "O39": [5.23, 1.71, 5.58], "O40": [8.1, 4.39, 3.44], "O48": [0.12, 0.15, 0.12], "O53": [6.68, 10.98, 0.58], "O57": [7.66, 7.68, 2.36], "O65": [10.88, 2.18, 9.25], "O67": [6.24, 1.56, 2.95], "O71": [5.35, 8.77, 1.67], "Zr75": [8.81, 6.04, 2.64], "Zr77": [10.66, 2.34, 0.37], "Zr78": [8.17, 11.18, 10.49], "Zr87": [3.04, 1.57, 6.52], "Zr91": [4.23, 8.29, 3.25], "Zr93": [4.43, 2.09, 3.49], "Zr97": [7.4, 9.64, 2.01], "Zr99": [10.79, 9.39, 10.86]}}, {"charge": "−3", "unpaired_electrons": 1, "carriers": "on or beside the defect", "formation_energy_in_r2scan_ev": 17.5, "correction_included_in_hse06_ev": 1.61, "atoms_with_most_spin": [{"atom": "O67", "spin": 0.91, "from_where_the_vacancy_was_made_angstrom": 2.5, "bonds": "Zr at 2.09, Zr at 2.35 Å"}], "other_minima": [{"uncorrected_energy_over_this_in_hse06_ev": 0.71, "unpaired_electrons": 1}], "unpaired_electrons_tried_in_either_method": [1], "starts": {"HSE06": 3, "r²SCAN": 11}, "largest_force_ev_per_angstrom": 0.013, "relaxed_positions_of_atoms_that_moved_over_0.15_angstrom": {"O7": [1.18, 1.53, 1.86], "O8": [3.11, 0.87, 4.54], "O9": [8.94, 1.85, 11.01], "O17": [10.15, 3.2, 2.04], "O28": [7.54, 5.57, 1.04], "O30": [7.37, 4.26, 10.08], "O36": [9.99, 4.17, 10.8], "O39": [5.27, 1.69, 5.53], "O40": [8.08, 4.44, 3.42], "O57": [7.55, 7.73, 2.36], "O59": [2.11, 3.49, 4.44], "O65": [10.89, 2.19, 9.24], "O67": [5.91, 2.05, 1.74], "O69": [3.66, 0.8, 1.79], "Zr75": [8.77, 6.11, 2.65], "Zr77": [10.68, 2.28, 0.37], "Zr81": [4.89, 0.79, 11.59], "Zr93": [4.61, 1.97, 3.38], "Zr96": [8.91, 5.94, 10.81]}}, {"charge": "−4", "unpaired_electrons": 0, "lowest_of_the_charges_tried_at_fermi_levels": "above 2.22 eV", "formation_energy_in_r2scan_ev": 18.82, "correction_included_in_hse06_ev": 2.36, "unpaired_electrons_tried_in_either_method": [0], "starts": {"HSE06": 2, "r²SCAN": 8}, "largest_force_ev_per_angstrom": 0.028, "relaxed_positions_of_atoms_that_moved_over_0.15_angstrom": {"O7": [1.13, 1.52, 1.86], "O8": [3.09, 0.87, 4.55], "O9": [8.94, 1.84, 11.02], "O17": [10.14, 3.21, 2.04], "O27": [5.49, -0.03, 3.44], "O30": [7.37, 4.25, 10.08], "O36": [9.97, 4.17, 10.81], "O40": [8.05, 4.45, 3.44], "O41": [3.26, 10.81, 11.12], "O53": [6.74, 10.6, 0.67], "O57": [7.56, 7.73, 2.35], "O59": [2.08, 3.52, 4.45], "O63": [4.71, 2.49, 10.57], "O65": [10.88, 2.21, 9.24], "O67": [5.88, 1.94, 1.71], "O69": [3.61, 0.88, 1.78], "Zr75": [8.76, 6.11, 2.65], "Zr77": [10.67, 2.28, 0.37], "Zr81": [4.99, 0.89, 11.68], "Zr93": [4.74, 1.98, 3.21], "Zr96": [8.9, 5.94, 10.82], "Zr101": [3.45, 10.36, 9.09]}}]}